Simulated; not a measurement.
{"material": "amorphous SiO₂/largely crystalline HfO₂ with an oxide layer of 50% U and 50% Zr", "family": "dipole layers between amorphous silica and largely crystalline hafnia", "design": {"dopant": "U", "codopant": "Zr", "share": 50}, "added_cations_1e14_per_cm2": {"U": 3.63, "Zr": 3.63}, "method": "Learned potentials made this structure. NEP89 quenched the two films, and PET-MAD relaxed them, and then, with every mass set to 25 u, melted the middle of the stack at 5000 K, held it at 3200 K for 4.5 ps, cooled it to 1400 K in 9 ps and then to 100 K, and relaxed it. r²SCAN at 500 eV (PAW, Γ point, dipole correction) then relaxed it for up to 12 steps, towards 0.12 eV/Å. Atoms tagged 0 stayed where the potentials put them, and those tagged 2 moved as one body. The undoped stacks' and crystalline oxides' values were calculated beforehand in the DFT code, with the same PAW files. A threshold shift is the vacuum step of a blank, which is the same stack with a layer of HfO₂, less this stack's.", "check_against_measurements": "This method missed its check: for six elements, differences between mean shifts were 0.32 V off, where 0.25 was allowed and predicting no change gives 0.44. That supports a large change's direction, and not its size. The other quantities are unchecked. No measured shift was compared for U. No measured shift was compared for Zr.", "limits": "There is no silicon channel, gate metal or fixed charge, and the layer was put at the interface by hand. The potentials have no explicit long-range electrostatics. PET-MAD's energies favour large dipoles more than r²SCAN's do, so it probably exaggerates differences between layers. The slab's free faces can set its gap. The melt's height is fixed by an assumed volume for each oxide, which the added thickness mostly repeats.", "note": "This is one small glass. Its step scatters from glass to glass by 0.6 to 1.2 V, depending on the layer, so only the mean of many is a prediction. A state's shares are as the DFT code divides it among the atoms, and another division would give other shares.", "zero_of_the_shifts": "The blank only adds HfO₂ to HfO₂, which should shift nothing, yet its vacuum step lies 0.26 ± 0.05 V from that of the stack with no layer, for an unknown cause. So the zero of these shifts is unsure by about that much, and those from the blank were mostly more negative than the measured ones. This layer's mean shift is negative from the blank and positive from the stack with no layer, so the calculation doesn't show which way it moves a threshold.", "threshold_shift_of_all_cells_V": {"mean": -0.184, "standard_error": 0.067, "cells": 123, "mean_from_the_stack_with_no_layer": 0.084}, "r2SCAN": {"vacuum_step_hafnia_less_silica_eV": -0.918, "slab_gap_eV": 1.103, "highest_filled_state_shares": {"Si": 0.0, "O": 0.95, "Hf": 0.05, "U": 0.0, "Zr": 0.0}, "lowest_empty_state_shares": {"Si": 0.0, "O": 0.11, "Hf": 0.0, "U": 0.89, "Zr": 0.0}, "threshold_shift_V": -0.556, "largest_force_left_eV_per_angstrom": 0.204, "dopants": {"U": {"effective_coordination_number": 4.56, "oxygen_bond_angstrom": 2.028, "share_of_its_oxygens_on_Si": 0.11, "share_of_its_oxygens_on_Hf": 0.67}, "Zr": {"effective_coordination_number": 5.32, "oxygen_bond_angstrom": 2.081, "share_of_its_oxygens_on_Si": 0.14, "share_of_its_oxygens_on_Hf": 0.71}}, "Si_O_Si_bridges": 45, "oxygens_on_one_Si": 6, "O_O_bonds": 0}, "structure_from_the_learned_potentials": {"cell_angstrom": [10.5, 10.5, 30.0], "elements": "Si Si O O O O O Si O O Si O O O Si O O O Si O O Si Si O O O O Si O O O O Si O Si O Si O Si O O O O O Si O Si Si Si O O Si Si O O O O O O Si O O O O O Si O Si Si O Si O O O O Hf O Hf Hf Hf O O O O O O Hf Hf Hf O O O Hf Hf Hf O O O O O Hf O O O O Hf Hf O O Hf O Hf O O O Hf Hf O O O Hf Hf O O Hf O Hf Hf O Hf O Hf O O O O O O O O O O O O U O O Zr Zr O O U O O U O O O O O O O U O O O Zr O Zr O O O", "tags": "0001110101000000110010010001101100011110110111111000000001011011000101102221221221121121121221121121222211112222121212121211112221221111111122221111111111111111111111111111", "positions_angstrom": [[7.484, 8.54, 6.294], [7.099, 0.85, 6.282], [1.597, 6.34, 5.951], [5.774, 0.045, 12.235], [5.431, 4.498, 12.222], [9.785, 8.732, 11.853], [4.735, 9.194, 8.96], [2.319, 10.431, 11.098], [6.748, 2.186, 5.416], [8.4, 0.382, 11.544], [2.865, 2.581, 6.419], [6.34, 3.605, 7.526], [8.898, 7.745, 6.34], [1.711, 3.65, 5.982], [1.023, 4.974, 6.593], [5.766, 0.5, 7.182], [2.853, 5.261, 12.161], [8.055, 4.562, 12.038], [5.43, 6.338, 6.057], [4.28, 2.982, 5.779], [6.694, 2.388, 11.283], [6.027, 9.98, 8.432], [9.657, 0.68, 8.113], [9.815, 2.753, 11.563], [5.428, 6.012, 7.672], [2.886, 7.628, 7.908], [1.308, 4.886, 8.195], [3.903, 4.091, 11.91], [1.16, 6.309, 10.544], [9.919, 5.189, 6.401], [6.584, 0.289, 9.703], [0.176, 4.957, 12.667], [6.574, 5.019, 8.309], [10.076, 2.051, 8.907], [5.82, 3.424, 5.986], [1.496, 3.139, 10.197], [6.858, 0.769, 11.228], [3.42, 2.96, 13.026], [1.376, 5.93, 12.113], [6.456, 7.503, 5.628], [3.071, 1.081, 10.238], [9.85, 4.59, 9.726], [7.07, 8.876, 7.842], [1.463, 7.252, 12.984], [6.718, 4.017, 11.335], [6.556, 4.717, 9.877], [9.409, 3.904, 12.671], [4.549, 10.228, 13.274], [9.714, 10.079, 10.976], [3.097, 2.569, 8.018], [2.08, 8.963, 5.822], [1.762, 10.338, 6.653], [2.645, 7.499, 6.304], [8.332, 1.097, 7.302], [2.472, 10.2, 8.096], [7.482, 9.965, 5.482], [10.321, 6.966, 8.352], [2.55, 8.994, 10.335], [4.007, 6.961, 5.614], [0.422, 5.737, 9.263], [3.075, 10.41, 12.542], [2.395, 1.121, 5.898], [9.542, 10.074, 9.323], [3.953, 3.512, 10.393], [0.201, 0.15, 6.982], [9.241, 6.435, 7.231], [7.943, 5.784, 7.922], [10.39, 3.086, 10.093], [3.154, 8.936, 8.83], [0.727, 0.245, 11.233], [2.886, 2.561, 9.625], [5.884, 4.93, 5.33], [5.682, 4.293, 22.654], [5.684, 7.794, 22.647], [8.209, 0.8, 22.848], [0.379, 4.427, 20.5], [8.206, 7.798, 22.845], [4.425, 0.793, 24.231], [5.514, 0.726, 20.623], [9.675, 4.296, 24.243], [2.955, 7.79, 22.838], [7.327, 5.288, 14.573], [10.295, 0.06, 14.168], [0.434, 0.806, 22.65], [1.285, 3.888, 18.672], [0.155, 5.706, 16.622], [4.426, 4.291, 24.237], [7.771, 2.519, 18.959], [0.459, 7.652, 16.768], [5.715, 2.545, 24.611], [6.961, 2.32, 20.849], [0.431, 4.294, 22.66], [9.675, 7.797, 24.232], [8.02, 5.907, 19.15], [3.649, 8.196, 15.793], [3.276, 2.539, 24.666], [1.314, 8.211, 18.61], [1.636, 2.867, 20.975], [0.467, 9.548, 24.594], [6.692, 0.576, 18.973], [1.843, 9.544, 23.127], [0.433, 7.792, 22.649], [2.959, 0.797, 22.841], [3.276, 9.541, 24.652], [6.79, 9.569, 21.068], [2.839, 2.558, 19.381], [5.276, 4.468, 20.503], [4.371, 9.368, 20.248], [8.525, 6.052, 24.665], [9.678, 0.798, 24.235], [5.686, 0.804, 22.652], [1.839, 2.544, 23.14], [1.048, 2.056, 15.772], [5.715, 9.545, 24.599], [8.991, 1.03, 18.154], [7.091, 6.046, 23.136], [0.64, 3.891, 16.814], [8.207, 4.297, 22.857], [3.973, 9.528, 17.209], [3.277, 6.046, 24.663], [5.623, 7.803, 20.581], [7.094, 9.548, 23.135], [4.001, 4.178, 18.648], [9.46, 9.116, 19.935], [7.517, 3.567, 15.627], [4.417, 6.236, 20.394], [4.424, 7.791, 24.226], [1.839, 6.041, 23.139], [8.528, 9.547, 24.663], [0.563, 7.787, 20.51], [0.466, 6.048, 24.611], [7.091, 2.548, 23.142], [6.551, 2.435, 17.234], [5.229, 6.787, 16.206], [6.867, 7.644, 18.994], [4.333, 2.632, 20.802], [6.95, 6.006, 21.0], [9.143, 3.888, 19.573], [7.142, 8.246, 14.57], [8.991, 7.452, 17.726], [8.527, 2.546, 24.67], [5.715, 6.045, 24.603], [0.467, 2.543, 24.614], [2.956, 4.293, 22.854], [9.696, 1.045, 15.784], [1.76, 0.936, 18.833], [1.776, 9.352, 20.941], [0.155, 8.561, 13.693], [4.106, 5.182, 16.893], [1.566, 6.043, 20.986], [4.265, 0.986, 18.96], [7.498, 6.922, 15.722], [9.088, 3.311, 14.139], [7.023, 9.609, 16.994], [8.311, 9.451, 18.448], [7.836, 1.368, 15.324], [2.742, 6.671, 16.807], [5.098, 3.844, 15.506], [9.217, 3.173, 16.745], [3.729, 1.87, 16.756], [2.535, 4.206, 15.9], [4.642, 0.854, 14.5], [3.454, 2.524, 15.0], [4.462, 8.831, 14.06], [6.653, 4.348, 19.071], [9.71, 6.264, 20.16], [2.675, 9.774, 19.101], [7.652, 5.345, 16.996], [5.457, 0.675, 17.316], [9.66, 7.517, 15.007], [1.656, 8.591, 15.368], [9.93, 9.631, 16.784]]}, "structure_after_r2SCAN": {"cell_angstrom": [10.5, 10.5, 30.0], "elements": "Si Si O O O O O Si O O Si O O O Si O O O Si O O Si Si O O O O Si O O O O Si O Si O Si O Si O O O O O Si O Si Si Si O O Si Si O O O O O O Si O O O O O Si O Si Si O Si O O O O Hf O Hf Hf Hf O O O O O O Hf Hf Hf O O O Hf Hf Hf O O O O O Hf O O O O Hf Hf O O Hf O Hf O O O Hf Hf O O O Hf Hf O O Hf O Hf Hf O Hf O Hf O O O O O O O O O O O O U O O Zr Zr O O U O O U O O O O O O O U O O O Zr O Zr O O O", "tags": "0001110101000000110010010001101100011110110111111000000001011011000101102221221221121121121221121121222211112222121212121211112221221111111122221111111111111111111111111111", "positions_angstrom": [[7.484, 8.54, 6.294], [7.099, 0.85, 6.282], [1.597, 6.34, 5.951], [5.808, 0.147, 12.2], [5.501, 4.382, 12.21], [9.777, 8.611, 11.645], [4.735, 9.194, 8.96], [2.336, 10.454, 11.091], [6.748, 2.186, 5.416], [8.447, 0.343, 11.512], [2.865, 2.581, 6.419], [6.34, 3.605, 7.526], [8.898, 7.745, 6.34], [1.711, 3.65, 5.982], [1.023, 4.974, 6.593], [5.766, 0.5, 7.182], [3.018, 5.312, 12.11], [8.15, 4.6, 11.995], [5.43, 6.338, 6.057], [4.28, 2.982, 5.779], [6.862, 2.408, 11.21], [6.027, 9.98, 8.432], [9.657, 0.68, 8.113], [9.913, 2.8, 11.602], [5.428, 6.012, 7.672], [2.886, 7.628, 7.908], [1.308, 4.886, 8.195], [3.973, 4.064, 11.825], [1.316, 6.347, 10.436], [9.919, 5.189, 6.401], [6.61, 0.293, 9.685], [0.32, 5.086, 12.527], [6.574, 5.019, 8.309], [10.076, 2.051, 8.907], [5.82, 3.424, 5.986], [1.532, 3.145, 10.186], [6.927, 0.789, 11.186], [3.333, 2.859, 12.758], [1.561, 6.002, 11.996], [6.456, 7.503, 5.628], [3.084, 1.094, 10.224], [9.895, 4.609, 9.758], [7.07, 8.876, 7.842], [1.638, 7.334, 12.86], [6.81, 4.028, 11.306], [6.583, 4.756, 9.88], [9.56, 4.051, 12.612], [4.588, 10.249, 13.196], [9.73, 10.032, 10.904], [3.097, 2.569, 8.018], [2.08, 8.963, 5.822], [1.762, 10.338, 6.653], [2.645, 7.499, 6.304], [8.332, 1.097, 7.302], [2.472, 10.2, 8.096], [7.482, 9.965, 5.482], [10.321, 6.966, 8.352], [2.581, 9.013, 10.351], [4.007, 6.961, 5.614], [0.45, 5.753, 9.25], [3.086, 10.521, 12.545], [2.395, 1.121, 5.898], [9.554, 10.049, 9.276], [4.012, 3.555, 10.286], [0.201, 0.15, 6.982], [9.241, 6.435, 7.231], [7.943, 5.784, 7.922], [10.43, 3.093, 10.089], [3.154, 8.936, 8.83], [0.732, 0.196, 11.242], [2.918, 2.574, 9.609], [5.884, 4.93, 5.33], [5.715, 4.199, 22.17], [5.718, 7.7, 22.164], [8.243, 0.706, 22.365], [0.382, 4.327, 20.03], [8.24, 7.704, 22.362], [4.459, 0.699, 23.748], [5.451, 0.67, 20.16], [9.708, 4.202, 23.76], [2.989, 7.696, 22.355], [7.096, 5.218, 14.299], [10.052, -0.092, 13.992], [0.468, 0.712, 22.166], [1.186, 3.714, 18.146], [-0.05, 5.603, 16.459], [4.46, 4.197, 23.753], [7.718, 2.464, 18.505], [0.424, 7.493, 16.48], [5.749, 2.451, 24.128], [6.96, 2.221, 20.4], [0.464, 4.2, 22.177], [9.709, 7.703, 23.749], [8.014, 5.772, 18.761], [3.517, 8.114, 15.393], [3.309, 2.445, 24.182], [1.3, 8.107, 18.229], [1.651, 2.781, 20.483], [0.5, 9.454, 24.111], [6.592, 0.553, 18.485], [1.877, 9.45, 22.644], [0.466, 7.698, 22.166], [2.993, 0.703, 22.357], [3.31, 9.447, 24.169], [6.852, 9.452, 20.47], [2.763, 2.44, 18.85], [5.225, 4.361, 20.05], [4.345, 9.299, 19.893], [8.559, 5.958, 24.181], [9.712, 0.704, 23.751], [5.719, 0.71, 22.168], [1.873, 2.45, 22.656], [0.982, 1.927, 15.359], [5.748, 9.451, 24.115], [8.93, 0.847, 17.79], [7.125, 5.952, 22.653], [0.406, 3.785, 16.323], [8.24, 4.203, 22.374], [3.925, 9.398, 16.808], [3.31, 5.952, 24.179], [5.523, 7.686, 20.137], [7.127, 9.454, 22.652], [3.912, 4.137, 18.204], [9.397, 9.011, 19.604], [7.546, 3.507, 15.316], [4.357, 6.126, 19.96], [4.457, 7.697, 23.743], [1.872, 5.947, 22.656], [8.561, 9.453, 24.18], [0.528, 7.669, 20.089], [0.499, 5.954, 24.127], [7.125, 2.454, 22.658], [6.452, 2.33, 16.706], [5.05, 6.674, 15.811], [6.725, 7.51, 18.495], [4.321, 2.521, 20.275], [6.917, 5.924, 20.521], [9.077, 3.805, 19.206], [7.06, 8.106, 14.152], [8.934, 7.413, 17.469], [8.561, 2.452, 24.187], [5.748, 5.951, 24.12], [0.501, 2.449, 24.13], [2.989, 4.199, 22.371], [9.528, 0.734, 15.681], [1.653, 0.798, 18.407], [1.751, 9.253, 20.5], [0.112, 8.471, 13.477], [3.872, 5.105, 16.459], [1.57, 5.943, 20.492], [4.172, 0.83, 18.512], [7.358, 6.864, 15.39], [9.358, 3.693, 14.176], [7.014, 9.543, 16.594], [8.084, 9.29, 18.267], [7.964, 1.508, 14.752], [2.509, 6.608, 16.366], [4.686, 3.699, 15.096], [9.036, 3.003, 16.614], [3.464, 1.887, 16.534], [2.259, 4.178, 15.436], [4.666, 0.743, 14.54], [3.13, 2.394, 14.722], [4.479, 8.766, 13.774], [6.595, 4.22, 18.609], [9.691, 6.15, 19.766], [2.635, 9.682, 18.708], [7.627, 5.297, 16.64], [5.31, 0.603, 16.805], [9.572, 7.39, 14.726], [1.54, 8.64, 15.115], [9.923, 9.487, 16.523]]}, "run_times": ["melt and quench of 2 cells with the learned potential PET-MAD, 64 runs (172 atoms): 4,223 to 6,069 s each on 4 vCPUs (AMD EPYC).", "r²SCAN relaxation, 127 runs (172 atoms): 439 to 5,403 s each on 16 vCPUs (AMD EPYC, Intel Xeon).", "HSE06 single point, 4 runs (172 atoms): 706 to 1,193 s each on 16 vCPUs (AMD EPYC, Intel Xeon)."]}